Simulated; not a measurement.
{"formula": "Sr2NCl", "space_group": "R-3m", "property": "elastic stiffness", "method": {"name": "r²SCAN, from the stresses under strains of about 1% with the atoms relaxed, at 0 K", "program": "dft", "known_error": "In our tests of r²SCAN on semiconductors and insulators without moments, the bulk modulus was typically 6% from the measured one (167 crystals), and the shear modulus 4%, mostly too high (57)."}, "notes": ["The constants are the independent ones, in Voigt's notation, with x along a and y in the plane of a and b.", "The first three moduli are a polycrystal's, as Hill's means of Reuss's and Voigt's bounds, and they give the sound speeds and the Debye temperature. The hydrostatic bulk modulus is a single crystal's, in the limit of zero pressure. The minimum conductivity is Cahill's estimate of what vibrations alone would carry in the same solid fully disordered, at high temperature, and isn't the crystal's.", "An elastically stable crystal can still have unstable vibrations.", "The remaining notes are on the crystal's structure and ground state.", "The gap in r²SCAN is typically 20 to 30% too narrow, by our tests."], "values": {"bulk_modulus_GPa": 53.1, "shear_modulus_GPa": 32.9, "young_modulus_GPa": 81.7, "poisson_ratio": 0.24, "elastically_stable": true, "elastic_constants_GPa": {"C11": 103, "C12": 31.6, "C13": 28.9, "C33": 94.0, "C44": 30.8, "C14": 6.7}, "density_g_per_cm3": 4.05, "hydrostatic_bulk_modulus_GPa": 53.0, "bulk_modulus_bounds_GPa": [53.0, 53.2], "shear_modulus_bounds_GPa": [32.2, 33.5], "universal_anisotropy_index": 0.2, "bulk_over_shear_modulus": 1.62, "young_moduli_along_x_y_z_GPa": [86.4, 86.4, 81.6], "linear_compressibilities_along_x_y_z_per_TPa": [5.93, 5.93, 6.99], "longitudinal_sound_speed_km_per_s": 4.89, "transverse_sound_speed_km_per_s": 2.85, "mean_sound_speed_km_per_s": 3.16, "debye_temperature_K": 331, "minimum_lattice_thermal_conductivity_W_per_m_K": 0.73}, "structure": {"cell": {"a": 3.889, "c": 21.106}, "sites": [["Sr", "6c", 0, 0, 0.2698], ["N", "3a", 0, 0, 0], ["Cl", "3b", 0, 0, 0.5]], "relaxed_in": "r²SCAN", "starting_structure": "a measured one from the Crystallography Open Database"}, "ground_state": {"method": "r²SCAN", "program": "dft", "energy_above_hull_meV_per_atom": 0, "magnetic_order": "none"}, "run_times": {"this_property": ["r²SCAN relaxation in a fixed cell for the elastic constants, 5 runs (4 atoms, 242 k-points): from 5 s (1 step) to 12 s (3 steps) on 4 vCPUs (AMD EPYC), summing to 48 s."]}}